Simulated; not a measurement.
{"formula": "CaYbPI", "space_group": "R3m", "property": "band gap", "method": {"name": "HSE06, without phonons or spin–orbit coupling, but for the values that name the coupling", "program": "dft", "known_error": "In our tests on two compounds of divalent ytterbium, HSE06's gap without spin–orbit coupling was 0.3 and 0.85 eV narrower than the measured one."}, "notes": ["The change that spin–orbit coupling makes to the gap is from HSE06 made self-consistent with it.", "HSE06 puts ytterbium's filled 4f levels too high, so a gap that starts from them is too narrow, and far too narrow with the coupling.", "Coordinates of k are in the reciprocal axes of the conventional cell.", "The remaining notes are on the crystal's structure and ground state.", "r²SCAN binds trivalent Yb too weakly, by about 0.6 eV for each Yb atom beyond its usual error, and divalent YbCl₂ by 0.4, in our tests against measurement."], "caution": "The crystal's structure or ground state is in some doubt; see the notes after the results.", "structure": {"cell": {"a": 4.224, "c": 21.844}, "sites": [["Ca", "3a", 0, 0, 0], ["Yb", "3a", 0, 0, 0.4625], ["P", "3a", 0, 0, 0.7333], ["I", "3a", 0, 0, 0.2297]], "relaxed_in": "r²SCAN+rVV10", "starting_structure": "a calculated one from the Open Quantum Materials Database"}, "values": {"band_gap_eV": 1.35, "gap_type": "indirect", "valence_top_at": "Γ", "conduction_bottom_at": "zone-boundary point k = (0, 0.5, 1)", "least_direct_gap_eV": 1.48, "least_direct_gap_at": "zone-boundary point k = (0, 0.5, 1)", "band_gap_with_spin_orbit_eV": 0.86, "least_direct_gap_with_spin_orbit_eV": 0.93}, "ground_state": {"method": "r²SCAN+rVV10", "program": "dft", "energy_above_hull_meV_per_atom": 6, "band_gap_eV": 0.0, "band_gap_with_spin_orbit_eV": 0.0, "magnetic_order": "none"}, "notes_on_the_results": {"notes": ["The structure was relaxed as a metal's, since r²SCAN+rVV10 leaves it no gap.", "The remaining notes are on the crystal's structure and ground state.", "r²SCAN puts ytterbium's filled 4f states too high, which often closes a gap. In that functional the crystal's electrons nearly fill whole bands, so the real one may well be a semiconductor.", "Spin–orbit coupling takes the ground state's density of states at the Fermi level from 0.43 to 0.00 per eV per atom."]}, "run_times": {"this_property": ["HSE06 single point with band energies (4 atoms, 196 k-points, bands at 2 k-points): 64 s on 16 vCPUs (Intel Xeon).", "r²SCAN+SOC single point with band energies (4 atoms, 256 k-points, with a search for the band edges over many further k-points): 10 s on 16 vCPUs (Intel Xeon).", "HSE06+SOC single point with band energies, 2 runs (4 atoms, 196 k-points): 4.2 min (bands at 5 k-points) and 7.0 min (bands at 3 k-points) on 16 vCPUs.", "r²SCAN single point, 2 runs (4 atoms): 7 s (108 k-points) and 33 s (2,048 k-points) on 4 vCPUs (Intel Xeon).", "r²SCAN single point with band energies (4 atoms, 500 k-points, bands at 213 k-points): 27 s on 4 vCPUs (Intel Xeon).", "Together these used 3.4 vCPU-hours."]}}